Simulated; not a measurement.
{"formula": "Ba2Cu3F10", "space_group": "C2/m", "property": "refractive index and optical absorption", "method": {"name": "r²SCAN by independent particles, moved to HSE06's gap, without excitons, local fields, phonons or spin–orbit coupling", "program": "dft", "known_error": "We have no test on magnets, and in our tests on 54 other crystals with direct gaps over 1.2 eV, it missed the refractive index measured below the gap by 3% on average."}, "notes": ["The onsets share the error of HSE06's gap. In our tests on 44 magnetic insulators of 3d metals, HSE06 missed the measured gap, mostly an edge of absorption, by 0.7 eV on average, and was usually too wide.", "Coordinates of k are in the reciprocal axes of the conventional cell.", "The remaining notes are on the crystal's structure and ground state.", "r²SCAN can choose the wrong magnetic order, or give one to a crystal that really has none."], "caution": "Some of these results are doubtful; see the notes after them.", "values": {"refractive_index_at_long_wavelengths": 1.59, "electronic_permittivity": 2.53, "refractive_index_at_589_nm": 1.62, "refractive_index_at_589_nm_by_polarisation": {"at 43° from a": 1.61, "at 22° from c": 1.62, "along b": 1.62}, "birefringence_at_long_wavelengths": 0.009, "birefringence_at_589_nm": 0.017, "abbe_number": 25, "onset_of_direct_absorption_at_1_per_μm_eV": 3.69, "onset_above_band_gap_eV": 0.14, "onset_of_direct_absorption_at_10_per_μm_eV": 3.74, "direct_absorption_at_589_nm_per_μm": 0, "efficiency_of_an_ideal_solar_cell_0.5_μm_thick_by_direct_absorption_percent": 0.6}, "structure": {"cell": {"a": 18.063, "b": 6.003, "c": 8.037, "beta": 110.85}, "sites": [["Ba", "4i", 0.1143, 0, 0.7315], ["Ba", "4i", 0.2113, 0, 0.3045], ["Cu", "4g", 0, 0.2438, 0], ["Cu", "4i", 0.3241, 0, 0.9821], ["Cu", "4i", 0.425, 0, 0.5401], ["F", "4e", 0.25, 0.25, 0], ["F", "4h", 0, 0.2826, 0.5], ["F", "4i", 0.0214, 0, 0.1975], ["F", "4i", 0.2702, 0, 0.7328], ["F", "4i", 0.364, 0, 0.2323], ["F", "4i", 0.4784, 0, 0.8166], ["F", "8j", 0.1081, 0.2285, 0.0271], ["F", "8j", 0.1524, 0.269, 0.4912]], "relaxed_in": "r²SCAN", "starting_structure": "a calculated one from the Alexandria database"}, "ground_state": {"method": "r²SCAN", "program": "dft", "energy_above_hull_meV_per_atom": 22, "magnetic_order": "ferromagnetic", "kind_of_order_is_decided_in_this_method": false}, "notes_on_the_results": {"notes": ["Every transition is moved up by 3.45 eV, which makes the least direct gap 3.61 eV, as in HSE06. The band gap in HSE06 is 3.55 eV, and without phonons nothing is absorbed between the two.", "The transition across r²SCAN's least direct gap, at the zone-boundary point k = (1, 0, 0), is forbidden or nearly so: its Kane energy 2|p|²/m is under 0.01 eV. No transition at that point up to 3.0 eV higher has a mean Kane energy of 1 eV.", "Some polarisation reaches 1 per μm at 3.69 eV, and at 3.81 eV all of them do, a spread of 0.12 eV. The first polarisation lies at 8° from c and the last nearly perpendicular to the bc plane, 87° apart.", "Up to 11 eV, the mean ε₂, smoothed by 0.1 eV, has 6 peaks, of which the lowest in energy and the most prominent are 1.2 at 4.0 eV, 0.91 at 5.4 eV, 0.89 at 8.8 eV and 0.82 at 9.8 eV.", "The shift exceeds the gap that it corrects, so the strength of the absorption near the edge is uncertain. Where that absorption is strong, the index is uncertain too, even at long wavelengths. In a magnet one shift for all transitions is crude, and those within an ion's own shell, which colour many such crystals, are missing.", "The remaining notes are on the crystal's structure and ground state.", "The magnetic order is undecided, since the lowest states are too close to rank with confidence.", "Without a U, the gap in r²SCAN of a compound with moments on an open d shell can be several times too narrow."]}, "run_times": {"this_property": ["HSE06 single point with band energies (30 atoms, 16 k-points, bands at 3 k-points, spin-polarised): 79 s on 16 vCPUs (AMD EPYC).", "r²SCAN single point with independent-particle optics (30 atoms, 128 k-points, 258 bands, k·p interpolation between the k-points, spin-polarised): 2.5 min on 16 vCPUs (AMD EPYC).", "r²SCAN single point with independent-particle optics (30 atoms, 128 k-points, 1 k-point for the optics, 55 empty bands, spin-polarised): 1.8 min on 16 vCPUs (AMD EPYC).", "Together these used 90 vCPU-minutes."]}}